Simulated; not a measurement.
{"step": "Ni(cyclo[C(CHCH3)CHCHCHCH])(EtCp)* → Ni(EtCp)* + cyclo[C(CHCH3)CHCHCHCH]*", "abbreviations": {"EtCp": "ethylcyclopentadienyl, C7H9"}, "face": "δ-Ni₂Si(100)", "about": "Part of a network of reactions for the thermal atomic layer deposition of Ni2Si on itself. The slab was cut from the crystal at rev-vdW-DF2's lattice (a = 5.016, b = 3.715, c = 7.040 Å), and is 6.9 Å thick, with its lowest 44% of atoms held and Ni outermost. In rev-vdW-DF2 it had the lowest surface energy, by only 1 to 3%, of 57 endings of 9 low-index faces that aren't polar, each in its smallest cell, at chemical potentials midway between those of the film's equilibria with its two neighbouring solids. In rev-vdW-DF2's tests of this slab with Cl, CO and an adatom, a finer k-mesh than the energies' moved an energy of adsorption by up to 0.007 eV (0.5%), a wider cell (where the site was the same) by 0.009 eV (0.7%), and more held layers by 0.07 eV (5.0%), where the percentages are of those energies' mean size. The film is taken to be this form of the crystal, though it may grow in another, or be amorphous.", "method": "Plane-wave PAW DFT in our DFT code. rev-vdW-DF2 made the structures and vibrations, from starts that learned potentials proposed, and r²SCAN+rVV10, optB88-vdW and RPBE are single points on those structures. optB88-vdW is close kin to rev-vdW-DF2, so their agreement shows little, and RPBE has no dispersion, so it binds large fragments too weakly. A star marks what is adsorbed. Each fragment is alone in its cell on a clean face, where a film that grows is crowded and rough. Energies are electronic, with no zero-point energy unless they say so. The slab is Ni72Si36, with its lowest 48 atoms held, in a cell of 1.57 nm² by 25 Å, with a dipole correction. Its k-mesh is 2×2 shifted for structures and 2×2 shifted for energies, which are extrapolated from a Gaussian smearing of 0.2 eV. Each energy had a search for lower electronic states. rev-vdW-DF2's also tested for a magnet, and the other methods have spin only where it found one. Wavenumbers are with the slab held still, so by the reduced mass the stretch of a bond to one of its atoms is too low, by up to about half where that atom is much the lighter. Reactants and products are each at their lowest found, and apart, from runs that aren't among those timed here. Atoms count as bonded within 1.22 times the sum of their covalent radii plus 0.1 Å, and hollows of different stacking aren't told apart.", "search": "The learned potential PET-MAD began 32 scans, and refined the lowest, which it also tried at 24 other places. Another learned potential climbed from 32 copies of the lowest tops. DFT tried 2 of the lowest paths, and a lower one may exist. Moves between sites and conformers are taken to be faster than the step. One calculator jumped between all these structures, which is the likely cause of any warning on its trajectory's energy.", "known_errors": ["Against 15 barriers of small molecules on Ru, Rh, Ir and NiAl, derived from measurements (three are those of functionals that match molecular beams, one of them RPBE), the mean absolute error was 0.41 eV (46% of the mean size) in rev-vdW-DF2, 0.50 (55%) in r²SCAN+rVV10, 0.35 (39%) in optB88-vdW and 0.16 (18%) in RPBE. On average rev-vdW-DF2 put the 7 from the gas 0.56 eV (77%) too low, the 5 splittings on the surface 0.29 eV (31%) too low and the 3 recombinations 0.28 eV (22%) too high. In rev-vdW-DF2, 29 differences between them of over 0.2 eV (0.87 on average) were 58% off, and 86% had the right sign. So rev-vdW-DF2 missed our pass mark (0.2 eV and 25%, with differences under 50% off and 85% right in sign). RPBE met it. Trends between faces are barely tested. No measured case had a halogen, a precursor or a large ligand, or was on Mo or a silicide.", "In all 26 whole reactions that were checked against tabulated enthalpies (of metal halides, carbonyls and RuO₄), all four methods put the way from the gaseous precursor to the film too far uphill, by a mean 1.6 to 1.9 eV a molecule (47% to 57% of the mean size). Their spread doesn't show this error, and how it's shared among the steps is unknown.", "A random 162 steps were searched again on PET-MAD alone, about three times as hard and from another seed. In rev-vdW-DF2 its top was over 0.1 eV lower (about 14% of a typical barrier) in 24, and that much higher in 11. Only 10 of the lower ones were converged saddles that lead to the products, and those were at most 0.5 eV lower.", "As a test of the program alone, VASP made r²SCAN+rVV10 single points on the same structures for 1099 steps of smaller fragments without spin. Its barriers differed from our DFT code's by a mean 0.004 eV (0.6% of their mean size), and by at most 0.03."], "outcome": "The top is a saddle that was converged on DFT's forces, with a negative curvature along its mode. DFT relaxations from its two sides gave the structures before and after it. Those could stop at 0.05 eV/Å, so either may be a shelf and no true minimum.", "top_above_the_reactants_eV": {"r²SCAN+rVV10": 0.54, "optB88-vdW": 0.56, "RPBE": 0.69}, "reaction_energy_eV": {"rev-vdW-DF2": -0.22, "r²SCAN+rVV10": -0.23, "optB88-vdW": -0.23, "RPBE": -0.38, "range": "0.16 eV, 60% of their mean size (0.01 eV without RPBE)", "signs": "agree"}, "rates": {"about": "By transition-state theory, at kT/h over the highest in free energy of the top and the two sides, with no tunnelling, diffusion or count of equivalent paths. Where two fragments meet, a constant is per site, and is to be multiplied by both coverages. The adsorbate's atoms vibrate harmonically on a rigid slab, with imaginary modes and those under 50 cm⁻¹ raised to that, which understates the entropy of what is loosely bound.", "°C": [200, 300, 400], "forward": {"rev-vdW-DF2_zero_point_change_to_the_top_eV": -0.05, "rev-vdW-DF2_prefactor_over_the_top_at_300_°C_per_s": "3.3e+12", "log10_rate_constant_per_s": {"rev-vdW-DF2": [7.1, 8.1, 8.8], "r²SCAN+rVV10": [7.2, 8.2, 8.8], "optB88-vdW": [7.0, 8.0, 8.7], "RPBE": [5.6, 6.8, 7.7], "range": [1.6, 1.4, 1.1], "range_without_RPBE": [0.2, 0.2, 0.1]}}, "backward": {"rev-vdW-DF2_zero_point_change_to_the_top_eV": -0.01, "rev-vdW-DF2_prefactor_over_the_top_at_300_°C_per_s": "1.0e+12", "log10_rate_constant_per_s": {"rev-vdW-DF2": [4.0, 5.4, 6.4], "r²SCAN+rVV10": [3.9, 5.4, 6.4], "optB88-vdW": [3.7, 5.2, 6.2], "RPBE": [0.7, 2.7, 4.1], "range": [3.3, 2.7, 2.3], "range_without_RPBE": [0.3, 0.2, 0.2]}}}, "in_rev-vdW-DF2": {"apart": {"Ni(cyclo[C(CHCH3)CHCHCHCH])(EtCp)*": "Ni to 4 Ni and 2 Si; C to 1 Ni (×6); C to 2 Ni (×2)", "Ni(EtCp)*": "Ni to 2 Ni and 2 Si; C to 1 Ni (×4)", "cyclo[C(CHCH3)CHCHCHCH]*": "C to 1 Ni (×5); C to 2 Ni"}, "along_the_path": {"before": {"eV_against_the_top_on_the_structures_mesh": -0.01, "parting_Ni1–C25_Å": 2.18, "bonded": "Ni to 3 Ni and 2 Si; C to 1 Ni (×9); H to 1 Ni"}, "top": {"eV_against_the_top_on_the_structures_mesh": 0.0, "parting_Ni1–C25_Å": 2.34, "bonded": "Ni to 4 Ni and 2 Si; C to 1 Ni (×9); H to 1 Ni"}, "after": {"eV_against_the_top_on_the_structures_mesh": -0.07, "parting_Ni1–C25_Å": 2.86, "bonded": "Ni to 4 Ni and 2 Si; C to 1 Ni (×10); H to 1 Ni"}}, "at_the_top": {"bonds_to_the_slab_Å": {"Ni1–Si(s)": [2.29, 2.41], "Ni1–Ni(s)": [2.51, 2.56, 2.61, 2.76], "C6–Ni(s)": [2.21], "H7–Ni(s)": [1.71], "C9–Ni(s)": [2.08], "C14–Ni(s)": [2.07], "C16–Ni(s)": [2.1], "C22–Ni(s)": [2.04], "C24–Ni(s)": [2.23], "C27–Ni(s)": [2.1], "C29–Ni(s)": [2.02], "C31–Ni(s)": [2.09]}, "own_bonds_Å": {"C2–C6": 1.53, "C6–H7": 1.18, "C6–C9": 1.5, "Ni1–C10": 2.08, "C9–C10": 1.47, "Ni1–C12": 2.22, "C10–C12": 1.42, "C12–C14": 1.47, "C9–C16": 1.48, "C14–C16": 1.42, "C18–C22": 1.51, "C22–C24": 1.42, "Ni1–C25": 2.34, "C24–C25": 1.5, "C25–C27": 1.45, "C27–C29": 1.46, "C24–C31": 1.48, "C29–C31": 1.42}, "bader_charge_e": -0.58, "bader_charges_e": {"Ni1": 0.1, "C2": 0.04, "C6": -0.01, "C9": -0.1, "C10": -0.12, "C12": -0.11, "C14": -0.11, "C16": -0.12, "C18": 0.03, "C22": -0.09, "C24": -0.08, "C25": -0.13, "C27": -0.11, "C29": -0.11, "C31": -0.1}, "work_function_eV": {"clean": 4.96, "with_it": 3.88}, "d_band_centre_of_the_bonded_atoms_when_clean_eV": -1.53, "largest_move_of_a_slab_atom_Å": 0.58, "wavenumbers_cm-1": "8 63 74 94 105 112 128 151 175 183 184 201 208 220 240 253 261 263 303 318 347 366 384 413 414 539 574 588 597 606 607 647 687 703 705 729 750 759 762 780 811 833 845 866 877 945 957 963 976 999 1011 1017 1034 1036 1050 1053 1062 1141 1157 1162 1200 1212 1251 1254 1296 1297 1310 1319 1348 1357 1368 1375 1384 1412 1432 1437 1446 1454 1554 2116 2893 2942 2943 2971 2998 3012 3015 3016 3053 3086 3094 3097 3103 3109 3111 3116", "structure_Å": "Ni1 0.00 0.00 0.55; C2 -1.27 3.64 3.11; H3 -1.75 4.61 3.30; H4 -1.98 3.02 2.54; H5 -1.07 3.15 4.08; C6 0.03 3.84 2.33; H7 -0.27 4.55 1.44; H8 0.72 4.53 2.85; C9 0.77 2.61 1.90; C10 0.28 1.25 2.19; H11 -0.68 1.08 2.68; C12 1.40 0.38 2.24; H13 1.42 -0.61 2.70; C14 2.62 1.16 2.06; H15 3.60 0.82 2.40; C16 2.24 2.52 1.88; H17 2.87 3.39 2.07; C18 0.79 -3.60 2.66; H19 0.74 -3.31 3.73; H20 1.26 -2.78 2.10; H21 1.46 -4.47 2.59; C22 -0.58 -3.93 2.14; H23 -1.01 -4.87 2.51; C24 -1.52 -2.92 1.82; C25 -1.30 -1.44 1.87; H26 -0.50 -1.09 2.51; C27 -2.61 -0.82 1.91; H28 -2.77 0.17 2.34; C29 -3.62 -1.86 1.98; H30 -4.64 -1.70 2.34; C31 -2.98 -3.12 1.85; H32 -3.42 -4.09 2.10; Ni(s) -0.47 -0.31 -1.90; Ni(s) 0.93 1.75 -1.38; Si(s) -1.29 1.65 -0.62; Si(s) 1.92 -0.25 -0.67; Ni(s) -2.45 -0.31 -0.12; Ni(s) 0.66 -2.17 -0.74; Ni(s) 0.06 3.47 0.15; Ni(s) 3.01 1.72 0.10; Ni(s) -0.77 -4.16 0.12; Ni(s) -3.80 -2.45 0.05"}}, "notes": ["Whatever has over nine atoms other than H is in a wider cell than the rest. Each energy is taken against its own cell's clean slab."], "doubts": ["Some of these results are doubtful; see the notes after them."], "notes_on_the_results": {"doubts": ["Ni(cyclo[C(CHCH3)CHCHCHCH])(EtCp)* has a ring that lies on the slab, and holds its Ni by only one carbon, so it's well on the way to splitting.", "On a rigid slab the saddle has no imaginary mode, so its lowest one is left out of the rates."]}, "run_times": ["a search for a fragment's poses with the learned potential PET-MAD (140 atoms): 2,216 s on 16 vCPUs (Intel Xeon).", "a search for a step's saddles with the learned potential PET-MAD (140 atoms): 1,930 s on 16 vCPUs (AMD EPYC).", "rev-vdW-DF2 search for a saddle and its ends in our DFT code, with the learned potential PET-MAD choosing the steps (140 atoms): 1,050 s on 16 vCPUs (AMD EPYC).", "rev-vdW-DF2 relaxation of a slab in our DFT code (108 atoms): 70 s on 16 vCPUs (AMD EPYC).", "rev-vdW-DF2 single point on a slab in our DFT code, with a search for lower electronic states, 3 runs (108 to 140 atoms): 65 to 1,778 s each on 16 vCPUs (AMD EPYC, Intel Xeon).", "r²SCAN+rVV10 single point on a slab in our DFT code, with a search for lower electronic states, 2 runs (108 to 140 atoms): 272 to 649 s each on 16 vCPUs (AMD EPYC, Intel Xeon).", "optB88-vdW single point on a slab in our DFT code, with a search for lower electronic states, 2 runs (108 to 140 atoms): 61 to 76 s each on 16 vCPUs (AMD EPYC).", "RPBE single point on a slab in our DFT code, with a search for lower electronic states, 2 runs (108 to 140 atoms): 60 to 70 s each on 16 vCPUs (AMD EPYC, Intel Xeon).", "searches for saddles and their ends with a learned potential, and not DFT (140 atoms): 16 s on one shared H100.", "rev-vdW-DF2 force constants of an adsorbate by finite differences in our DFT code, 6 runs (140 atoms): 966 to 3,259 s each on 16 vCPUs (AMD EPYC, Intel Xeon)."]}